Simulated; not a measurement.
{"material": "amorphous SiO₂/largely crystalline HfO₂ with an oxide layer of 50% Be and 50% Mg, at 10.9×10¹⁴ cations/cm²", "family": "thinner and thicker dipole layers between amorphous silica and largely crystalline hafnia", "design": {"dopant": "Be", "codopant": "Mg", "share": 50, "cations": 12}, "added_cations_1e14_per_cm2": {"Be": 5.44, "Mg": 5.44}, "method": "Learned potentials made this structure. NEP89 quenched the two films, and PET-MAD relaxed them, and then, with every mass set to 25 u, melted the middle of the stack at 5000 K, held it at 3200 K for 4.5 ps, cooled it to 1400 K in 9 ps and then to 100 K, and relaxed it. r²SCAN at 500 eV (PAW, Γ point, dipole correction) then relaxed it for up to 12 steps, towards 0.12 eV/Å. Atoms tagged 0 stayed where the potentials put them, and those tagged 2 moved as one body. The undoped stacks' and crystalline oxides' values were calculated beforehand in the DFT code, with the same PAW files. A threshold shift is the vacuum step of a blank, which is the same stack with a layer of HfO₂, less this stack's. The blank's layer has as many cations as this one. What HSE06 adds to the blank is taken from a blank with eight. No cell was tested for whether bonds still join the silica to the hafnia.", "check_against_measurements": "At this dose the method failed its check. With La, Al and Y, mean shifts from the blank were 0.37 V off, where predicting no shift gives 0.29, though the three came out in the measured order. From the stack with no layer, which wasn't the check's zero, they were 0.20 V off. The measured values were interpolated or scaled from other doses, and the other elements and quantities are unchecked at this one. No measured shift was compared for Be. Measured with Mg alone, in other stacks: −0.2 V (Ritzenthaler et al., ICICDT 2015) and −0.5 V (Sato et al., VLSI Symposium 2008), both at unknown doses.", "limits": "There is no silicon channel, gate metal or fixed charge, and the layer was put at the interface by hand. The potentials have no explicit long-range electrostatics. PET-MAD's energies favour large dipoles more than r²SCAN's do, so it probably exaggerates differences between layers. The slab's free faces can set its gap. The melt's height is fixed by an assumed volume for each oxide, which the added thickness mostly repeats.", "note": "This is one small glass. Its step scatters from glass to glass by 0.6 to 1.2 V, depending on the layer, so only the mean of many is a prediction. A state's shares are as the DFT code divides it among the atoms, and another division would give other shares.", "zero_of_the_shifts": "The blank only adds HfO₂ to HfO₂, which should shift nothing, yet its vacuum step lies 0.41 ± 0.05 V from that of the stack with no layer, for an unknown cause. So the zero of these shifts is unsure by about that much, and those from the blank were mostly more negative than the measured ones. This layer's mean shift is negative from the blank and positive from the stack with no layer, so the calculation doesn't show which way it moves a threshold.", "threshold_shift_of_all_cells_V": {"mean": -0.399, "standard_error": 0.084, "cells": 128, "mean_from_the_stack_with_no_layer": 0.011}, "r2SCAN": {"vacuum_step_hafnia_less_silica_eV": -1.28, "slab_gap_eV": 4.462, "highest_filled_state_shares": {"O": 0.95, "Si": 0.0, "Hf": 0.05, "Mg": 0.0, "Be": 0.0}, "lowest_empty_state_shares": {"O": 0.52, "Si": 0.02, "Hf": 0.39, "Mg": 0.05, "Be": 0.01}, "threshold_shift_V": 0.196, "largest_force_left_eV_per_angstrom": 0.061, "dopants": {"Be": {"effective_coordination_number": 3.09, "oxygen_bond_angstrom": 1.566, "share_of_its_oxygens_on_Si": 0.78, "share_of_its_oxygens_on_Hf": 0.28}, "Mg": {"effective_coordination_number": 4.34, "oxygen_bond_angstrom": 2.03, "share_of_its_oxygens_on_Si": 0.62, "share_of_its_oxygens_on_Hf": 0.46}}, "Si_O_Si_bridges": 37, "oxygens_on_one_Si": 22, "O_O_bonds": 0}, "structure_from_the_learned_potentials": {"cell_angstrom": [10.5, 10.5, 28.0], "elements": "O O O Si O O Si O O Si Si Si O O Si Si O Si O Si O Si Si Si O O Si O Si O O O Si Si O O Si O O Si O O Si O O O O O O O O O O Si O Si Si O O Si O O O O O O O O Si O O O O O O O Hf Hf Hf Hf Hf Hf O Hf O Hf O O O O Hf O Hf O O O Hf O O Hf O O O O O O Hf Hf O O O O Hf Hf O O O O O O O O O O Hf O O O O O Hf Hf Hf Hf O Hf O Hf O O O O O Hf O O Mg Be Mg O O Be Mg Mg Be Be Be Mg O Mg O O O O O Be O O", "tags": "100100001000001110111101111100100010100001000010111100110001100001110101211222212111111212221122221122111111212121212111212221212211222212121221111111111111111111111111", "positions_angstrom": [[1.085, 9.927, 13.154], [1.394, 6.51, 7.327], [8.62, 4.161, 5.07], [1.042, 7.101, 11.026], [8.257, 10.079, 8.61], [5.277, 7.773, 5.542], [3.845, 8.242, 6.11], [9.301, 0.424, 6.508], [5.177, 8.594, 9.81], [4.896, 7.31, 8.82], [1.675, 0.043, 8.696], [8.517, 4.153, 8.198], [9.757, 8.275, 7.241], [2.667, 0.768, 7.658], [8.541, 10.175, 10.204], [7.029, 2.104, 10.912], [6.044, 1.434, 11.977], [6.628, 7.547, 6.396], [4.604, 6.088, 9.814], [2.905, 1.662, 10.91], [4.047, 2.133, 9.842], [8.177, 8.99, 14.478], [4.367, 3.67, 6.113], [6.012, 8.601, 11.178], [10.012, 9.892, 10.827], [10.021, 3.622, 11.341], [8.654, 4.409, 11.225], [10.383, 7.769, 12.072], [2.022, 5.938, 5.945], [6.277, 7.185, 7.963], [7.492, 9.178, 10.931], [3.202, 4.806, 5.978], [3.911, 0.792, 6.648], [8.727, 9.536, 7.159], [6.488, 2.566, 9.472], [3.847, 7.892, 7.714], [10.251, 9.381, 12.372], [3.892, 2.138, 5.69], [4.679, 3.568, 7.702], [0.535, 7.675, 8.048], [0.061, 2.708, 6.239], [7.433, 3.418, 11.811], [7.195, 4.681, 5.74], [7.486, 8.92, 6.328], [1.434, 8.998, 8.292], [0.747, 5.16, 5.228], [6.748, 9.458, 15.137], [3.81, 9.864, 5.867], [0.289, 7.08, 9.555], [8.294, 1.189, 10.669], [5.151, 9.447, 12.242], [2.186, 3.03, 11.508], [7.202, 4.192, 7.278], [10.064, 4.243, 5.89], [1.112, 5.584, 11.675], [4.21, 6.254, 14.024], [5.148, 2.332, 8.631], [7.341, 6.294, 5.679], [0.371, 0.977, 8.494], [3.531, 1.872, 15.013], [2.094, 0.44, 10.196], [2.702, 7.331, 5.355], [9.688, 4.899, 7.341], [8.979, 2.593, 8.315], [5.714, 4.137, 5.262], [2.362, 7.948, 11.183], [6.222, 7.071, 11.782], [8.304, 4.779, 9.675], [9.943, 1.676, 7.363], [8.046, 7.458, 13.96], [5.21, 1.019, 7.644], [3.477, 0.814, 12.177], [10.018, 0.81, 22.93], [9.344, 9.188, 15.638], [5.621, 6.106, 14.915], [1.269, 3.203, 20.914], [3.021, 4.62, 21.395], [1.269, 1.958, 22.502], [8.274, 7.202, 22.505], [0.19, 7.79, 16.285], [6.521, 4.622, 21.395], [8.242, 3.489, 18.497], [2.959, 7.158, 18.991], [8.207, 8.664, 18.793], [1.477, 6.311, 16.652], [0.444, 3.084, 15.732], [0.228, 4.657, 14.632], [8.28, 8.452, 20.923], [6.675, 7.32, 18.125], [1.27, 5.731, 21.115], [10.021, 9.867, 21.408], [1.272, 8.452, 20.922], [1.407, 2.984, 18.884], [8.052, 10.318, 17.509], [10.024, 8.499, 22.884], [3.02, 8.501, 22.878], [8.27, 1.956, 22.5], [3.018, 3.253, 22.87], [4.512, 2.606, 13.969], [6.228, 5.786, 16.851], [10.019, 3.252, 22.875], [4.769, 0.482, 21.111], [10.0, 9.747, 19.181], [9.442, 2.327, 17.181], [6.379, 9.539, 19.35], [4.457, 7.101, 16.997], [4.764, 8.344, 18.718], [3.026, 5.72, 17.661], [4.772, 5.735, 21.107], [10.084, 4.031, 19.235], [6.518, 3.252, 22.866], [2.994, 4.368, 19.272], [3.018, 9.869, 21.404], [6.426, 0.675, 16.621], [3.025, 6.058, 22.923], [6.503, 4.408, 19.3], [8.272, 0.479, 21.116], [7.874, 4.711, 17.009], [1.259, 9.324, 17.057], [9.546, 7.452, 17.875], [3.02, 0.812, 22.926], [4.736, 4.503, 17.288], [1.268, 0.48, 21.117], [4.767, 3.208, 20.912], [6.52, 9.87, 21.403], [3.31, 1.852, 18.853], [6.522, 6.058, 22.922], [2.829, 0.35, 15.062], [8.276, 3.203, 20.914], [8.272, 5.732, 21.111], [9.99, 0.306, 17.092], [4.911, 3.118, 18.773], [4.768, 1.958, 22.496], [4.773, 7.205, 22.501], [10.021, 6.057, 22.927], [10.022, 4.618, 21.4], [6.551, 2.078, 18.168], [1.272, 7.204, 22.506], [1.633, 3.862, 17.129], [6.523, 8.5, 22.875], [3.113, 9.694, 19.162], [4.771, 8.457, 20.919], [6.518, 0.812, 22.924], [2.973, 0.337, 17.507], [4.302, 1.732, 16.477], [4.764, 9.722, 17.076], [3.101, 3.893, 13.2], [1.446, 5.837, 15.031], [1.364, 8.532, 19.0], [0.68, 7.132, 14.5], [7.032, 1.753, 15.217], [4.934, 0.435, 12.143], [3.022, 9.108, 12.573], [10.151, 6.089, 13.246], [7.504, 6.752, 12.7], [4.963, 6.092, 11.296], [1.326, 0.283, 14.438], [6.405, 2.527, 13.621], [3.887, 7.843, 14.001], [5.024, 8.444, 15.48], [8.502, 5.666, 12.228], [0.241, 1.035, 15.283], [1.142, 1.228, 17.908], [4.37, 5.441, 12.58], [2.191, 2.762, 14.727], [0.958, 4.054, 11.354], [2.95, 5.404, 14.636], [8.907, 9.777, 13.225]]}, "structure_after_r2SCAN": {"cell_angstrom": [10.5, 10.5, 28.0], "elements": "O O O Si O O Si O O Si Si Si O O Si Si O Si O Si O Si Si Si O O Si O Si O O O Si Si O O Si O O Si O O Si O O O O O O O O O O Si O Si Si O O Si O O O O O O O O Si O O O O O O O Hf Hf Hf Hf Hf Hf O Hf O Hf O O O O Hf O Hf O O O Hf O O Hf O O O O O O Hf Hf O O O O Hf Hf O O O O O O O O O O Hf O O O O O Hf Hf Hf Hf O Hf O Hf O O O O O Hf O O Mg Be Mg O O Be Mg Mg Be Be Be Mg O Mg O O O O O Be O O", "tags": "100100001000001110111101111100100010100001000010111100110001100001110101211222212111111212221122221122111111212121212111212221212211222212121221111111111111111111111111", "positions_angstrom": [[1.182, 9.886, 13.018], [1.394, 6.51, 7.327], [8.62, 4.161, 5.07], [1.088, 7.052, 10.964], [8.257, 10.079, 8.61], [5.277, 7.773, 5.542], [3.845, 8.242, 6.11], [9.301, 0.424, 6.508], [5.187, 8.583, 9.817], [4.896, 7.31, 8.82], [1.675, 0.043, 8.696], [8.517, 4.153, 8.198], [9.757, 8.275, 7.241], [2.667, 0.768, 7.658], [8.574, 10.152, 10.188], [7.069, 2.06, 10.864], [6.091, 1.382, 11.916], [6.628, 7.547, 6.396], [4.617, 6.063, 9.777], [2.923, 1.643, 10.893], [4.062, 2.133, 9.838], [8.276, 9.002, 14.336], [4.367, 3.67, 6.113], [6.051, 8.577, 11.168], [10.074, 9.849, 10.718], [10.031, 3.588, 11.287], [8.668, 4.382, 11.195], [10.434, 7.74, 11.995], [2.022, 5.938, 5.945], [6.277, 7.185, 7.963], [7.528, 9.148, 10.91], [3.202, 4.806, 5.978], [3.911, 0.792, 6.648], [8.727, 9.536, 7.159], [6.514, 2.536, 9.438], [3.847, 7.892, 7.714], [10.336, 9.355, 12.26], [3.892, 2.138, 5.69], [4.679, 3.568, 7.702], [0.535, 7.675, 8.048], [0.061, 2.708, 6.239], [7.456, 3.382, 11.766], [7.195, 4.681, 5.74], [7.486, 8.92, 6.328], [1.434, 8.998, 8.292], [0.747, 5.16, 5.228], [6.844, 9.468, 14.968], [3.81, 9.864, 5.867], [0.284, 7.046, 9.527], [8.354, 1.168, 10.659], [5.192, 9.428, 12.234], [2.184, 3.001, 11.463], [7.202, 4.192, 7.278], [10.064, 4.243, 5.89], [1.141, 5.539, 11.602], [4.316, 6.185, 13.945], [5.148, 2.332, 8.631], [7.341, 6.294, 5.679], [0.371, 0.977, 8.494], [3.64, 1.853, 14.837], [2.112, 0.421, 10.191], [2.702, 7.331, 5.355], [9.688, 4.899, 7.341], [8.979, 2.593, 8.315], [5.714, 4.137, 5.262], [2.416, 7.885, 11.093], [6.245, 7.04, 11.756], [8.294, 4.788, 9.664], [9.943, 1.676, 7.363], [8.15, 7.456, 13.874], [5.21, 1.019, 7.644], [3.517, 0.807, 12.15], [10.149, 0.776, 22.671], [9.459, 9.198, 15.462], [5.79, 5.987, 14.691], [1.4, 3.169, 20.655], [3.152, 4.587, 21.136], [1.399, 1.924, 22.243], [8.405, 7.169, 22.246], [0.294, 7.778, 16.088], [6.651, 4.588, 21.136], [8.374, 3.472, 18.258], [3.134, 7.088, 18.726], [8.311, 8.631, 18.557], [1.492, 6.266, 16.553], [0.527, 3.033, 15.536], [0.346, 4.632, 14.462], [8.411, 8.418, 20.663], [6.768, 7.277, 17.941], [1.401, 5.697, 20.856], [10.152, 9.833, 21.149], [1.403, 8.418, 20.663], [1.557, 2.964, 18.64], [8.169, 10.309, 17.312], [10.155, 8.465, 22.625], [3.151, 8.467, 22.619], [8.401, 1.922, 22.241], [3.149, 3.219, 22.611], [4.614, 2.641, 13.831], [6.379, 5.732, 16.66], [10.15, 3.218, 22.616], [4.9, 0.448, 20.852], [10.126, 9.702, 18.925], [9.553, 2.288, 16.973], [6.492, 9.522, 19.096], [4.604, 7.069, 16.72], [4.898, 8.291, 18.474], [3.162, 5.668, 17.35], [4.902, 5.701, 20.848], [10.216, 4.016, 18.987], [6.648, 3.218, 22.607], [3.139, 4.346, 19.0], [3.149, 9.835, 21.145], [6.532, 0.65, 16.455], [3.156, 6.024, 22.664], [6.625, 4.42, 19.02], [8.403, 0.445, 20.857], [8.033, 4.671, 16.742], [1.395, 9.285, 16.85], [9.565, 7.403, 17.596], [3.15, 0.778, 22.667], [4.88, 4.45, 17.022], [1.398, 0.446, 20.858], [4.898, 3.175, 20.652], [6.65, 9.836, 21.144], [3.433, 1.817, 18.642], [6.652, 6.025, 22.663], [2.957, 0.318, 14.897], [8.406, 3.169, 20.655], [8.403, 5.698, 20.852], [10.101, 0.271, 16.91], [5.028, 3.089, 18.521], [4.899, 1.924, 22.237], [4.904, 7.171, 22.242], [10.151, 6.023, 22.668], [10.152, 4.584, 21.14], [6.684, 2.054, 17.981], [1.402, 7.17, 22.247], [1.765, 3.814, 16.877], [6.653, 8.467, 22.616], [3.228, 9.643, 18.936], [4.902, 8.423, 20.66], [6.648, 0.778, 22.665], [3.077, 0.302, 17.305], [4.416, 1.716, 16.296], [4.873, 9.701, 16.869], [3.139, 3.885, 13.098], [1.522, 5.79, 14.932], [1.556, 8.435, 18.756], [0.833, 7.089, 14.337], [7.155, 1.741, 15.069], [4.969, 0.416, 12.118], [3.08, 9.026, 12.49], [10.199, 6.068, 13.165], [7.521, 6.702, 12.686], [4.993, 6.06, 11.244], [1.449, 0.275, 14.271], [6.501, 2.566, 13.512], [3.973, 7.763, 13.885], [5.123, 8.47, 15.279], [8.52, 5.619, 12.213], [0.353, 0.994, 15.092], [1.262, 1.215, 17.684], [4.364, 5.393, 12.49], [2.279, 2.701, 14.534], [0.968, 4.015, 11.302], [3.084, 5.367, 14.67], [8.991, 9.788, 13.085]]}, "run_times": ["melt and quench of 2 cells with the learned potential PET-MAD, 64 runs (168 atoms): 2,767 to 6,503 s each on 4 vCPUs (AMD EPYC, Intel Xeon).", "r²SCAN relaxation, 128 runs (168 atoms): 121 to 727 s each on 16 vCPUs (AMD EPYC, Intel Xeon).", "HSE06 single point, 4 runs (168 atoms): 395 to 955 s each on 16 vCPUs (AMD EPYC, Intel Xeon)."]}